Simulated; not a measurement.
{"material": "Na on InP(001)", "family": "semiconductors under one contact", "design": {"semiconductor": "InP", "face": "(001)", "contact": "Na"}, "name": "Na on InP(001)", "semiconductor": "InP", "semiconductor_face": "(001)", "contact": "Na", "contact_structure": "bcc", "contact_space_group": "Im-3m", "spin": "none, so any magnetic order is left out", "terminating_element": null, "segregated_element": null, "method": "Periodic cells of alternating semiconductor and contact, each with two interfaces and its own orientation of the contact, which takes the strain. The learned potential PET-MAD chose each cell's endings and arrangement. Our DFT code then relaxed all but the semiconductor's middle in r²SCAN (PAW, 480 eV). A barrier joins r²SCAN's Fermi level to the bulk's HSE06 band edges through the electrostatic potential in that middle, with spin–orbit coupling in the valence edge. It and the interface energy are means of the cell's two interfaces. The interface energy is against the bulk semiconductor and the strained contact, whose strain energy is the learned potential's, at the chemical potentials given, and against the pure element for any added atoms. A relaxation has settled once its forces are under 0.12 eV/Å and the next step promises under 0.03 eV, or once they are under 0.35 eV/Å and two steps have gained under 0.03 eV.", "check_against_measurements": {"summary": "The calculated electron barriers were compared with 84 published values, for cleanly laid metals and a few silicides on 16 semiconductors, and their difference between two semiconductors under one contact was 0.42 eV off (root mean square), or 0.38 eV without two partly finished cases. Diamond, SiC, GaN and ZnO were then set aside, as their barriers had been 0.6 to 1.2 eV off in separate checks of changing the contact, and on the other eleven it was 0.30 eV off, against 0.58 eV for predicting none, with barriers that were 0.16 eV too low on average, and nearly 0.4 eV on ZnS, ZnTe and CdTe. The difference between two contacts on one III–V crystal was worse than predicting none, and so was that between two nitrides or other such compounds on Si or Ge. On Ge, counting a later comparison, six of the seven contacts that were calculated under 0.35 eV measure 0.49 to 0.60. The ordered alloys, InAs, GaSb, AlSb, AlP, BP, BAs, BeTe, CdSe, the polar faces of CdS, compound contacts on any of these but Si and Ge, hole barriers, interface energies and the effect of changing the face are unchecked.", "properties": {"electron barrier": {"bar": "missed, with an error in a change of 0.42 eV, against a bar of 0.40 and 1.50 for predicting no change, once two partly finished cases are counted", "least_change_taken_as_resolved": "0.45 eV"}}, "failed": {"a barrier's change between two contacts on one III–V crystal": "an error in a change of 0.22 eV, against a bar of 0.40 and 0.17 for predicting no change", "a barrier's change between two nitrides or other such compounds on Si or Ge": "an error in a change of 0.36 eV, against a bar of 0.40 and 0.26 for predicting no change"}}, "notes": ["every interface is clean and at 0 K; the search lets the outer 3 to 4 Å of each crystal mix, which for a reactive metal can take up most or all of the contact, as that may be only 11 Å thick", "the search is short and can miss the lowest arrangement, and the barriers have no image lowering or band bending", "the k-mesh is shifted to leave out the zone's centre, so states at a band's very edge aren't sampled; a negative barrier means that the Fermi level lies in the band, and its size is rough", "VASP supplied the band edges' small steps from the k-mesh to the true extrema, and the spin–orbit shift"], "caution": "Some of these results are doubtful; see the notes after them.", "electron_barrier_eV": 0.18, "hole_barrier_eV": 1.15, "hse06_band_gap_eV": 1.34, "interface_energy_J_per_m2": -0.64, "values_are": "means over the cells", "cells_without_a_result": 0, "barrier_standard_error_eV": 0.13, "barrier_standard_error_is": "from the difference between a cell's two interfaces", "chemical_potentials_against_the_elements_eV": {"In": -0.38, "P": -0.38, "Na": 0.0}, "cells": [{"contact_face": "(110)", "contact_strains_percent": [-0.1, -1.1], "area_angstrom2": 87.1, "formula": "In40Na34P46", "electron_barrier_eV": 0.21, "hole_barrier_eV": 1.13, "interface_energy_J_per_m2": -0.72, "k_mesh": [6, 2, 1], "largest_force_eV_per_angstrom": 0.101, "relaxation_settled": true, "thickest_mixed_layer_angstrom": 6.3, "contact_atoms": 34, "contact_atoms_over_3.6_angstrom_from_the_semiconductors": 1, "structure_from_the_learned_potential": {"lattice_angstrom": [[4.174, 4.174, 0.0], [-12.523, 8.349, 0.0], [-0.658, -0.352, 35.463]], "species": ["P", "P", "Na", "Na", "Na", "Na", "Na", "Na", "Na", "P", "P", "P", "Na", "In", "Na", "Na", "Na", "In", "In", "In", "In", "Na", "Na", "P", "P", "P", "P", "P", "In", "In", "In", "In", "In", "P", "P", "P", "P", "P", "In", "In", "In", "In", "In", "P", "P", "P", "P", "P", "In", "In", "In", "In", "In", "P", "P", "P", "P", "P", "In", "In", "In", "In", "In", "P", "P", "P", "P", "P", "In", "In", "In", "In", "In", "P", "P", "P", "P", "P", "In", "In", "In", "In", "In", "P", "P", "P", "P", "P", "Na", "Na", "In", "In", "In", "In", "Na", "Na", "Na", "P", "Na", "Na", "P", "P", "P", "In", "Na", "Na", "Na", "Na", "Na", "Na", "Na", "P", "P", "Na", "Na", "Na", "Na", "Na", "Na", "Na"], "cartesian_positions_angstrom": [[-5.799, 9.146, -14.898], [-8.288, 6.456, -15.093], [-3.035, 7.852, -15.1], [-8.726, 9.449, -15.042], [-0.002, 1.623, -14.736], [-5.699, 6.48, -13.935], [-1.911, 4.828, -14.105], [1.639, 4.074, -14.078], [-6.586, 11.38, -13.344], [-10.378, 9.967, -12.838], [-2.042, 2.323, -12.898], [-3.241, 6.778, -12.484], [-4.532, 3.67, -12.73], [-8.587, 5.056, -12.483], [-7.888, 8.328, -12.36], [-0.226, 0.488, -11.479], [0.018, 3.624, -11.321], [-2.897, 2.197, -10.465], [-6.799, 10.401, -10.226], [-9.724, 10.287, -10.398], [-1.624, 6.358, -10.319], [-4.756, 6.281, -10.067], [-7.979, 6.273, -9.601], [2.082, 4.17, -9.118], [-2.181, 4.188, -8.976], [-10.337, 8.336, -8.863], [-6.231, 8.348, -8.85], [-6.29, 4.198, -8.868], [-0.032, 0.067, -7.474], [-4.151, 8.296, -7.304], [-8.263, 8.415, -7.27], [-0.024, 4.132, -7.5], [-4.238, 4.126, -7.361], [-0.003, 2.102, -5.946], [-8.343, 6.264, -5.889], [-8.358, 10.532, -5.915], [0.012, 6.192, -5.94], [-4.176, 6.209, -5.877], [-6.262, 10.436, -4.428], [-2.087, 6.262, -4.428], [-6.262, 6.262, -4.428], [2.087, 2.087, -4.428], [-2.087, 2.087, -4.428], [-10.436, 8.349, -2.952], [-6.262, 4.174, -2.952], [-6.262, 8.349, -2.952], [2.087, 4.174, -2.952], [-2.087, 4.174, -2.952], [-4.174, 8.349, -1.476], [0.0, 4.174, -1.476], [-4.174, 4.174, -1.476], [-8.349, 8.349, -1.476], [0.0, 0.0, -1.476], [-8.349, 6.262, 0.0], [0.0, 6.262, 0.0], [-4.174, 6.262, 0.0], [-8.349, 10.436, 0.0], [0.0, 2.087, 0.0], [-2.087, 6.262, 1.476], [2.087, 2.087, 1.476], [-2.087, 2.087, 1.476], [-6.262, 6.262, 1.476], [-6.262, 10.436, 1.476], [-6.262, 4.174, 2.952], [2.087, 4.174, 2.952], [-2.087, 4.174, 2.952], [-6.262, 8.349, 2.952], [-10.436, 8.349, 2.952], [0.0, 4.174, 4.428], [-8.349, 8.349, 4.428], [0.0, 0.0, 4.428], [-4.174, 4.174, 4.428], [-4.174, 8.349, 4.428], [0.024, 6.261, 5.921], [-8.328, 10.426, 5.91], [-0.012, 2.106, 5.896], [-4.176, 6.27, 5.918], [-8.347, 6.244, 5.911], [2.093, 2.178, 7.321], [-6.277, 6.215, 7.411], [-6.24, 10.252, 7.394], [-2.075, 2.15, 7.402], [-2.072, 6.348, 7.382], [-10.643, 8.294, 8.698], [-6.232, 4.2, 8.964], [-1.975, 4.261, 8.926], [-6.309, 8.236, 9.018], [2.125, 4.246, 9.041], [0.15, 2.117, 9.879], [-4.043, 6.853, 10.085], [-8.622, 8.686, 10.102], [-4.089, 3.691, 10.3], [-8.269, 11.483, 10.255], [0.018, 5.025, 10.457], [-5.924, 9.633, 11.402], [-6.904, 5.854, 11.279], [-1.429, 1.028, 12.349], [-4.314, 5.173, 12.454], [-1.527, 6.273, 12.786], [-10.23, 10.353, 12.654], [-9.16, 7.809, 12.516], [0.032, 3.63, 12.632], [-11.421, 7.67, 12.745], [-4.706, 7.533, 13.513], [-2.677, 3.42, 13.885], [-7.515, 9.308, 14.444], [-5.785, 4.637, 14.728], [-8.468, 6.258, 14.725], [0.551, 0.494, 15.294], [0.466, 4.496, 15.218], [-2.967, 5.994, 16.056], [-5.925, 7.195, 15.911], [-4.328, 2.81, 16.227], [-5.196, 4.91, 17.916], [-4.664, 8.798, 17.796], [-7.573, 7.576, 18.207], [-7.008, 11.137, 18.565], [2.077, 2.741, 17.721], [-1.815, 2.676, 17.478], [-0.561, 5.814, 18.742]]}, "structure_relaxed_in_r2scan": {"lattice_angstrom": [[4.174, 4.174, 0.0], [-12.523, 8.349, 0.0], [-0.726, -0.382, 35.583]], "species": ["P", "P", "Na", "Na", "Na", "Na", "Na", "Na", "Na", "P", "P", "P", "Na", "In", "Na", "Na", "Na", "In", "In", "In", "In", "Na", "Na", "P", "P", "P", "P", "P", "In", "In", "In", "In", "In", "P", "P", "P", "P", "P", "In", "In", "In", "In", "In", "P", "P", "P", "P", "P", "In", "In", "In", "In", "In", "P", "P", "P", "P", "P", "In", "In", "In", "In", "In", "P", "P", "P", "P", "P", "In", "In", "In", "In", "In", "P", "P", "P", "P", "P", "In", "In", "In", "In", "In", "P", "P", "P", "P", "P", "Na", "Na", "In", "In", "In", "In", "Na", "Na", "Na", "P", "Na", "Na", "P", "P", "P", "In", "Na", "Na", "Na", "Na", "Na", "Na", "Na", "P", "P", "Na", "Na", "Na", "Na", "Na", "Na", "Na"], "cartesian_positions_angstrom": [[-5.74, 9.171, -14.945], [-8.272, 6.545, -15.18], [-3.004, 7.832, -15.114], [-8.723, 9.507, -15.073], [-0.002, 1.659, -14.738], [-5.662, 6.477, -14.056], [-1.972, 4.794, -14.188], [1.683, 4.1, -14.151], [-6.546, 11.404, -13.399], [-10.367, 9.994, -12.812], [-2.048, 2.323, -12.844], [-3.239, 6.72, -12.431], [-4.556, 3.656, -12.752], [-8.521, 5.051, -12.502], [-7.881, 8.334, -12.42], [-0.234, 0.473, -11.491], [0.046, 3.631, -11.366], [-2.895, 2.206, -10.431], [-6.778, 10.383, -10.29], [-9.718, 10.279, -10.358], [-1.649, 6.353, -10.288], [-4.781, 6.276, -10.06], [-8.004, 6.268, -9.569], [2.064, 4.177, -9.077], [-2.177, 4.186, -8.932], [-10.351, 8.312, -8.847], [-6.247, 8.339, -8.838], [-6.293, 4.213, -8.84], [-0.025, 0.071, -7.479], [-4.17, 8.291, -7.302], [-8.274, 8.418, -7.273], [-0.019, 4.124, -7.483], [-4.239, 4.134, -7.349], [-0.005, 2.096, -5.926], [-8.346, 6.26, -5.881], [-8.358, 10.537, -5.904], [0.007, 6.195, -5.924], [-4.177, 6.215, -5.86], [-6.262, 10.436, -4.428], [-2.087, 6.262, -4.428], [-6.262, 6.262, -4.428], [2.087, 2.087, -4.428], [-2.087, 2.087, -4.428], [-10.436, 8.349, -2.952], [-6.262, 4.174, -2.952], [-6.262, 8.349, -2.952], [2.087, 4.174, -2.952], [-2.087, 4.174, -2.952], [-4.174, 8.349, -1.476], [0.0, 4.174, -1.476], [-4.174, 4.174, -1.476], [-8.349, 8.349, -1.476], [0.0, 0.0, -1.476], [-8.349, 6.262, 0.0], [0.0, 6.262, 0.0], [-4.174, 6.262, 0.0], [-8.349, 10.436, 0.0], [0.0, 2.087, 0.0], [-2.087, 6.262, 1.476], [2.087, 2.087, 1.476], [-2.087, 2.087, 1.476], [-6.262, 6.262, 1.476], [-6.262, 10.436, 1.476], [-6.262, 4.174, 2.952], [2.087, 4.174, 2.952], [-2.087, 4.174, 2.952], [-6.262, 8.349, 2.952], [-10.436, 8.349, 2.952], [0.0, 4.174, 4.428], [-8.349, 8.349, 4.428], [0.0, 0.0, 4.428], [-4.174, 4.174, 4.428], [-4.174, 8.349, 4.428], [0.025, 6.266, 5.908], [-8.323, 10.427, 5.905], [-0.002, 2.106, 5.884], [-4.184, 6.272, 5.908], [-8.338, 6.247, 5.899], [2.099, 2.185, 7.328], [-6.276, 6.231, 7.415], [-6.224, 10.272, 7.395], [-2.067, 2.14, 7.39], [-2.075, 6.355, 7.37], [-10.645, 8.308, 8.68], [-6.241, 4.208, 8.948], [-1.979, 4.262, 8.878], [-6.285, 8.258, 9.003], [2.136, 4.25, 9.012], [0.139, 2.106, 9.862], [-4.041, 6.85, 10.071], [-8.61, 8.699, 10.068], [-4.085, 3.688, 10.262], [-8.241, 11.486, 10.262], [0.015, 5.018, 10.415], [-5.934, 9.59, 11.456], [-6.927, 5.849, 11.294], [-1.363, 0.997, 12.408], [-4.296, 5.187, 12.415], [-1.469, 6.267, 12.829], [-10.257, 10.311, 12.703], [-9.068, 7.806, 12.47], [0.01, 3.621, 12.557], [-11.348, 7.616, 12.743], [-4.675, 7.534, 13.561], [-2.669, 3.424, 13.887], [-7.553, 9.348, 14.518], [-5.779, 4.649, 14.706], [-8.503, 6.311, 14.77], [0.685, 0.389, 15.336], [0.518, 4.448, 15.171], [-2.967, 5.976, 16.155], [-5.87, 7.194, 15.899], [-4.362, 2.775, 16.14], [-5.239, 4.864, 17.947], [-4.714, 8.776, 17.89], [-7.649, 7.62, 18.182], [-7.041, 11.132, 18.633], [2.024, 2.739, 17.782], [-1.864, 2.597, 17.473], [-0.615, 5.826, 18.728]]}}, {"contact_face": "(100)", "contact_strains_percent": [-1.1, -1.1], "area_angstrom2": 87.1, "formula": "In38Na36P43", "electron_barrier_eV": 0.19, "hole_barrier_eV": 1.15, "interface_energy_J_per_m2": -0.68, "rough_electron_barriers_at_the_semiconductors_upper_and_lower_faces_from_the_field_in_its_middle_eV": [0.68, -0.31], "k_mesh": [4, 4, 1], "largest_force_eV_per_angstrom": 0.082, "relaxation_settled": true, "thickest_mixed_layer_angstrom": 2.8, "contact_atoms": 36, "contact_atoms_over_3.6_angstrom_from_the_semiconductors": 8, "structure_from_the_learned_potential": {"lattice_angstrom": [[4.174, 8.349, 0.0], [-8.349, 4.174, 0.0], [0.882, -0.204, 36.049]], "species": ["Na", "Na", "Na", "Na", "Na", "Na", "P", "P", "Na", "P", "P", "Na", "Na", "Na", "In", "In", "In", "Na", "In", "P", "P", "P", "P", "P", "In", "In", "In", "In", "In", "P", "P", "P", "P", "P", "In", "In", "In", "In", "In", "P", "P", "P", "P", "P", "In", "In", "In", "In", "In", "P", "P", "P", "P", "P", "In", "In", "In", "In", "In", "P", "P", "P", "P", "P", "In", "In", "In", "In", "In", "P", "P", "P", "P", "P", "In", "In", "In", "In", "In", "P", "P", "P", "P", "P", "Na", "In", "In", "In", "In", "Na", "Na", "Na", "Na", "P", "P", "P", "Na", "P", "Na", "Na", "Na", "Na", "Na", "Na", "Na", "Na", "Na", "Na", "Na", "Na", "Na", "Na", "Na", "Na", "Na", "Na", "Na"], "cartesian_positions_angstrom": [[-1.424, 4.177, -14.067], [-2.801, 7.747, -13.684], [2.767, 7.256, -13.403], [-6.966, 5.082, -13.431], [0.01, 8.999, -12.916], [1.915, 4.197, -13.186], [-2.752, 10.568, -12.69], [-1.419, 1.742, -12.662], [-4.224, 3.636, -12.638], [-0.319, 6.215, -12.594], [-4.547, 6.337, -12.059], [-0.159, 3.685, -11.004], [4.128, 8.223, -10.782], [-4.216, 8.956, -10.817], [-2.235, 6.242, -10.73], [-1.417, 10.363, -10.403], [-2.707, 1.988, -10.333], [0.854, 6.503, -10.113], [-5.851, 6.128, -9.947], [-2.117, 4.217, -9.039], [-2.059, 8.261, -9.008], [2.047, 4.204, -8.976], [-6.26, 3.976, -8.79], [2.128, 8.403, -8.832], [0.025, 8.336, -7.381], [-4.1, 4.172, -7.355], [-4.158, 8.35, -7.43], [-0.046, 0.024, -7.296], [-0.033, 4.172, -7.421], [-4.176, 2.073, -5.918], [-4.169, 6.278, -5.933], [-4.174, 10.41, -5.921], [0.006, 2.131, -5.902], [-0.008, 6.245, -5.928], [2.087, 6.262, -4.428], [-2.087, 2.087, -4.428], [-2.087, 6.262, -4.428], [-2.087, 10.436, -4.428], [-6.262, 6.262, -4.428], [2.087, 8.349, -2.952], [-2.087, 4.174, -2.952], [-2.087, 8.349, -2.952], [-6.262, 4.174, -2.952], [2.087, 4.174, -2.952], [-4.174, 8.349, -1.476], [0.0, 0.0, -1.476], [0.0, 4.174, -1.476], [0.0, 8.349, -1.476], [-4.174, 4.174, -1.476], [-4.174, 10.436, 0.0], [0.0, 2.087, 0.0], [0.0, 6.262, 0.0], [-4.174, 2.087, 0.0], [-4.174, 6.262, 0.0], [-2.087, 6.262, 1.476], [-2.087, 10.436, 1.476], [-6.262, 6.262, 1.476], [2.087, 6.262, 1.476], [-2.087, 2.087, 1.476], [-2.087, 8.349, 2.952], [-6.262, 4.174, 2.952], [2.087, 4.174, 2.952], [2.087, 8.349, 2.952], [-2.087, 4.174, 2.952], [0.0, 4.174, 4.428], [0.0, 8.349, 4.428], [-4.174, 4.174, 4.428], [-4.174, 8.349, 4.428], [0.0, 0.0, 4.428], [-0.04, 6.264, 5.913], [-4.164, 2.082, 5.903], [-4.195, 6.26, 5.874], [-4.148, 10.442, 5.904], [0.026, 2.082, 5.917], [-6.226, 6.27, 7.415], [2.091, 6.23, 7.335], [-2.076, 2.144, 7.38], [-2.166, 6.234, 7.392], [-2.062, 10.434, 7.402], [2.043, 4.18, 8.878], [2.106, 8.333, 8.873], [-2.131, 8.335, 8.923], [-2.119, 4.205, 8.95], [-6.17, 4.158, 8.966], [0.139, 5.722, 10.026], [-4.297, 9.058, 10.286], [-4.092, 11.914, 10.336], [-4.109, 3.388, 10.457], [-0.014, 8.842, 10.337], [-1.087, 2.274, 10.491], [-6.223, 6.389, 10.908], [-2.693, 6.319, 11.095], [-2.176, 9.798, 12.605], [-0.181, 7.312, 12.486], [0.088, 0.797, 12.542], [-4.688, 8.113, 12.705], [2.6, 6.598, 12.653], [-3.286, 4.028, 12.869], [-0.232, 4.04, 13.057], [1.422, 9.653, 13.044], [-5.636, 5.354, 13.553], [-2.574, 6.662, 13.914], [-0.265, 0.602, 15.294], [-3.17, 3.753, 15.649], [-5.203, 8.423, 15.434], [0.465, 7.143, 15.283], [-1.99, 10.147, 16.375], [-6.124, 5.005, 17.881], [0.017, 3.925, 17.678], [-2.038, 7.078, 17.983], [-4.934, 10.93, 18.167], [-3.128, 1.056, 18.113], [-3.187, 4.276, 19.562], [-5.106, 7.827, 19.508], [0.803, 6.476, 20.474], [-1.905, 10.33, 20.453], [-0.51, 1.229, 20.449]]}, "structure_relaxed_in_r2scan": {"lattice_angstrom": [[4.174, 8.349, 0.0], [-8.349, 4.174, 0.0], [0.892, -0.219, 36.168]], "species": ["Na", "Na", "Na", "Na", "Na", "Na", "P", "P", "Na", "P", "P", "Na", "Na", "Na", "In", "In", "In", "Na", "In", "P", "P", "P", "P", "P", "In", "In", "In", "In", "In", "P", "P", "P", "P", "P", "In", "In", "In", "In", "In", "P", "P", "P", "P", "P", "In", "In", "In", "In", "In", "P", "P", "P", "P", "P", "In", "In", "In", "In", "In", "P", "P", "P", "P", "P", "In", "In", "In", "In", "In", "P", "P", "P", "P", "P", "In", "In", "In", "In", "In", "P", "P", "P", "P", "P", "Na", "In", "In", "In", "In", "Na", "Na", "Na", "Na", "P", "P", "P", "Na", "P", "Na", "Na", "Na", "Na", "Na", "Na", "Na", "Na", "Na", "Na", "Na", "Na", "Na", "Na", "Na", "Na", "Na", "Na", "Na"], "cartesian_positions_angstrom": [[-1.374, 4.166, -14.126], [-2.827, 7.711, -13.753], [2.776, 7.266, -13.474], [-6.965, 5.085, -13.516], [0.007, 8.982, -12.971], [1.938, 4.184, -13.309], [-2.732, 10.569, -12.652], [-1.445, 1.755, -12.623], [-4.206, 3.635, -12.726], [-0.318, 6.2, -12.587], [-4.543, 6.326, -12.024], [-0.145, 3.698, -11.033], [4.128, 8.239, -10.813], [-4.232, 8.955, -10.84], [-2.228, 6.253, -10.736], [-1.422, 10.378, -10.396], [-2.702, 2.005, -10.315], [0.88, 6.494, -10.132], [-5.826, 6.128, -9.917], [-2.117, 4.234, -9.014], [-2.064, 8.261, -8.986], [2.052, 4.214, -8.95], [-6.275, 3.982, -8.762], [2.125, 8.396, -8.819], [0.022, 8.333, -7.381], [-4.102, 4.181, -7.356], [-4.158, 8.358, -7.426], [-0.054, 0.028, -7.288], [-0.031, 4.166, -7.422], [-4.176, 2.078, -5.912], [-4.171, 6.283, -5.922], [-4.176, 10.417, -5.906], [0.002, 2.131, -5.89], [-0.008, 6.242, -5.919], [2.087, 6.262, -4.428], [-2.087, 2.087, -4.428], [-2.087, 6.262, -4.428], [-2.087, 10.436, -4.428], [-6.262, 6.262, -4.428], [2.087, 8.349, -2.952], [-2.087, 4.174, -2.952], [-2.087, 8.349, -2.952], [-6.262, 4.174, -2.952], [2.087, 4.174, -2.952], [-4.174, 8.349, -1.476], [0.0, 0.0, -1.476], [0.0, 4.174, -1.476], [0.0, 8.349, -1.476], [-4.174, 4.174, -1.476], [-4.174, 10.436, 0.0], [0.0, 2.087, 0.0], [0.0, 6.262, 0.0], [-4.174, 2.087, 0.0], [-4.174, 6.262, 0.0], [-2.087, 6.262, 1.476], [-2.087, 10.436, 1.476], [-6.262, 6.262, 1.476], [2.087, 6.262, 1.476], [-2.087, 2.087, 1.476], [-2.087, 8.349, 2.952], [-6.262, 4.174, 2.952], [2.087, 4.174, 2.952], [2.087, 8.349, 2.952], [-2.087, 4.174, 2.952], [0.0, 4.174, 4.428], [0.0, 8.349, 4.428], [-4.174, 4.174, 4.428], [-4.174, 8.349, 4.428], [0.0, 0.0, 4.428], [-0.041, 6.263, 5.903], [-4.166, 2.086, 5.894], [-4.197, 6.261, 5.865], [-4.146, 10.441, 5.896], [0.032, 2.083, 5.904], [-6.224, 6.279, 7.412], [2.091, 6.229, 7.334], [-2.07, 2.142, 7.372], [-2.167, 6.231, 7.384], [-2.061, 10.431, 7.41], [2.033, 4.179, 8.873], [2.111, 8.338, 8.85], [-2.132, 8.326, 8.907], [-2.113, 4.204, 8.928], [-6.164, 4.168, 8.944], [0.132, 5.729, 10.007], [-4.296, 9.058, 10.28], [-4.087, 11.916, 10.319], [-4.109, 3.394, 10.443], [-0.008, 8.843, 10.318], [-1.097, 2.282, 10.492], [-6.22, 6.394, 10.918], [-2.693, 6.318, 11.103], [-2.159, 9.8, 12.587], [-0.178, 7.314, 12.46], [0.089, 0.795, 12.517], [-4.667, 8.12, 12.693], [2.612, 6.597, 12.659], [-3.305, 4.017, 12.846], [-0.263, 4.042, 13.077], [1.421, 9.647, 13.048], [-5.638, 5.345, 13.563], [-2.572, 6.669, 13.922], [-0.24, 0.634, 15.265], [-3.162, 3.754, 15.606], [-5.236, 8.406, 15.398], [0.436, 7.136, 15.249], [-1.999, 10.151, 16.205], [-6.145, 4.977, 17.883], [0.009, 3.932, 17.648], [-2.007, 7.081, 17.973], [-4.917, 10.941, 18.169], [-3.156, 1.058, 18.131], [-3.197, 4.327, 19.691], [-5.087, 7.782, 19.57], [0.842, 6.473, 20.538], [-1.869, 10.323, 20.552], [-0.564, 1.214, 20.533]]}}, {"contact_face": "(100)", "contact_strains_percent": [-1.1, -1.1], "area_angstrom2": 69.7, "formula": "In31Na28P36", "electron_barrier_eV": 0.33, "hole_barrier_eV": 1.01, "interface_energy_J_per_m2": -0.61, "k_mesh": [4, 4, 1], "largest_force_eV_per_angstrom": 0.048, "relaxation_settled": true, "thickest_mixed_layer_angstrom": 3.2, "contact_atoms": 28, "contact_atoms_over_3.6_angstrom_from_the_semiconductors": 8, "structure_from_the_learned_potential": {"lattice_angstrom": [[8.349, 0.0, 0.0], [0.0, 8.349, 0.0], [-4.12, 2.437, 36.09]], "species": ["P", "Na", "Na", "Na", "Na", "Na", "P", "Na", "P", "P", "Na", "Na", "In", "In", "In", "In", "P", "P", "P", "P", "In", "In", "In", "In", "P", "P", "P", "P", "In", "In", "In", "In", "P", "P", "P", "P", "In", "In", "In", "In", "P", "P", "P", "P", "In", "In", "In", "In", "P", "P", "P", "P", "In", "In", "In", "In", "P", "P", "P", "P", "In", "In", "In", "In", "P", "P", "P", "P", "In", "In", "In", "Na", "Na", "Na", "Na", "P", "P", "P", "Na", "Na", "P", "Na", "Na", "Na", "Na", "Na", "Na", "Na", "Na", "Na", "Na", "Na", "Na", "Na", "Na"], "cartesian_positions_angstrom": [[4.435, 2.047, -14.095], [1.71, 2.051, -14.076], [0.856, 6.236, -13.627], [6.827, 0.555, -13.729], [6.682, 3.692, -13.506], [4.024, 5.002, -13.044], [6.532, 6.341, -12.715], [4.176, 8.132, -12.326], [4.232, 2.536, -11.89], [0.015, 2.093, -11.924], [8.284, 4.668, -10.883], [8.282, 7.857, -10.912], [2.619, 6.204, -10.501], [2.109, 2.09, -10.416], [6.269, 2.072, -10.365], [5.49, 6.18, -10.331], [2.11, 8.309, -8.935], [2.11, 4.185, -8.897], [6.236, 8.3, -8.903], [6.261, 4.167, -8.861], [4.17, 4.15, -7.36], [4.161, 8.36, -7.384], [0.021, 4.19, -7.374], [0.012, 8.345, -7.412], [4.175, 6.261, -5.918], [4.171, 2.075, -5.894], [0.004, 6.274, -5.909], [0.002, 2.084, -5.925], [6.262, 2.087, -4.428], [6.262, 6.262, -4.428], [2.087, 2.087, -4.428], [2.087, 6.262, -4.428], [6.262, 4.174, -2.952], [6.262, 0.0, -2.952], [2.087, 4.174, -2.952], [2.087, 0.0, -2.952], [0.0, 8.349, -1.476], [0.0, 4.174, -1.476], [4.174, 8.349, -1.476], [4.174, 4.174, -1.476], [0.0, 2.087, 0.0], [0.0, 6.262, 0.0], [4.174, 2.087, 0.0], [4.174, 6.262, 0.0], [2.087, 6.262, 1.476], [2.087, 2.087, 1.476], [6.262, 6.262, 1.476], [6.262, 2.087, 1.476], [2.087, 0.0, 2.952], [2.087, 4.174, 2.952], [6.262, 0.0, 2.952], [6.262, 4.174, 2.952], [4.174, 4.174, 4.428], [4.174, 8.349, 4.428], [0.0, 4.174, 4.428], [0.0, 0.0, 4.428], [4.174, 6.267, 5.92], [4.175, 2.08, 5.92], [-0.001, 6.279, 5.895], [0.001, 2.068, 5.895], [6.278, 1.965, 7.376], [6.277, 6.386, 7.378], [2.07, 1.963, 7.378], [2.068, 6.386, 7.378], [1.971, 4.174, 8.749], [6.376, 4.175, 8.748], [6.123, 0.002, 9.003], [2.228, 8.348, 9.004], [4.174, 4.167, 9.909], [-0.0, 0.001, 10.251], [8.346, 4.174, 10.435], [2.709, 1.704, 11.307], [5.631, 6.645, 11.299], [5.633, 1.703, 11.306], [2.709, 6.638, 11.3], [8.345, 2.06, 12.028], [8.346, 6.289, 12.026], [4.175, 4.175, 12.343], [6.758, 4.182, 13.194], [1.593, 4.174, 13.186], [4.166, -0.008, 13.19], [6.824, -0.004, 13.553], [1.511, -0.002, 13.531], [4.185, 6.046, 14.61], [4.186, 2.296, 14.597], [8.377, 6.085, 15.675], [8.351, 2.276, 15.654], [2.249, 0.049, 17.175], [2.232, 4.131, 17.561], [6.298, 0.02, 17.303], [6.172, 4.18, 17.538], [8.338, 2.141, 20.226], [8.358, 6.276, 19.764], [4.31, 1.962, 19.388], [4.214, 6.412, 19.364]]}, "structure_relaxed_in_r2scan": {"lattice_angstrom": [[8.349, 0.0, 0.0], [0.0, 8.349, 0.0], [-4.133, 2.449, 36.141]], "species": ["P", "Na", "Na", "Na", "Na", "Na", "P", "Na", "P", "P", "Na", "Na", "In", "In", "In", "In", "P", "P", "P", "P", "In", "In", "In", "In", "P", "P", "P", "P", "In", "In", "In", "In", "P", "P", "P", "P", "In", "In", "In", "In", "P", "P", "P", "P", "In", "In", "In", "In", "P", "P", "P", "P", "In", "In", "In", "In", "P", "P", "P", "P", "In", "In", "In", "In", "P", "P", "P", "P", "In", "In", "In", "Na", "Na", "Na", "Na", "P", "P", "P", "Na", "Na", "P", "Na", "Na", "Na", "Na", "Na", "Na", "Na", "Na", "Na", "Na", "Na", "Na", "Na", "Na"], "cartesian_positions_angstrom": [[4.419, 2.067, -14.076], [1.682, 2.038, -14.139], [0.856, 6.24, -13.609], [6.828, 0.56, -13.773], [6.682, 3.707, -13.539], [3.998, 4.984, -13.07], [6.506, 6.352, -12.72], [4.159, 8.127, -12.358], [4.227, 2.528, -11.873], [0.018, 2.108, -11.93], [8.267, 4.677, -10.892], [8.268, 7.867, -10.932], [2.606, 6.212, -10.493], [2.098, 2.101, -10.41], [6.276, 2.071, -10.362], [5.47, 6.183, -10.326], [2.112, 8.318, -8.927], [2.11, 4.189, -8.884], [6.247, 8.297, -8.892], [6.262, 4.165, -8.852], [4.171, 4.146, -7.364], [4.164, 8.369, -7.392], [0.023, 4.185, -7.376], [0.016, 8.349, -7.414], [4.174, 6.264, -5.918], [4.175, 2.076, -5.881], [0.004, 6.275, -5.907], [0.003, 2.083, -5.915], [6.262, 2.087, -4.428], [6.262, 6.262, -4.428], [2.087, 2.087, -4.428], [2.087, 6.262, -4.428], [6.262, 4.174, -2.952], [6.262, 0.0, -2.952], [2.087, 4.174, -2.952], [2.087, 0.0, -2.952], [0.0, 8.349, -1.476], [0.0, 4.174, -1.476], [4.174, 8.349, -1.476], [4.174, 4.174, -1.476], [0.0, 2.087, 0.0], [0.0, 6.262, 0.0], [4.174, 2.087, 0.0], [4.174, 6.262, 0.0], [2.087, 6.262, 1.476], [2.087, 2.087, 1.476], [6.262, 6.262, 1.476], [6.262, 2.087, 1.476], [2.087, 0.0, 2.952], [2.087, 4.174, 2.952], [6.262, 0.0, 2.952], [6.262, 4.174, 2.952], [4.174, 4.174, 4.428], [4.174, 8.349, 4.428], [0.0, 4.174, 4.428], [0.0, 0.0, 4.428], [4.173, 6.266, 5.916], [4.173, 2.083, 5.916], [-0.001, 6.279, 5.89], [-0.0, 2.07, 5.889], [6.28, 1.961, 7.378], [6.279, 6.389, 7.378], [2.067, 1.962, 7.38], [2.067, 6.387, 7.38], [1.96, 4.174, 8.74], [6.394, 4.175, 8.732], [6.101, 0.001, 9.0], [2.239, 8.348, 9.0], [4.18, 4.17, 9.878], [-0.006, 0.001, 10.247], [8.346, 4.173, 10.453], [2.704, 1.697, 11.321], [5.633, 6.656, 11.325], [5.633, 1.69, 11.329], [2.703, 6.647, 11.32], [8.341, 2.055, 12.009], [8.342, 6.294, 12.009], [4.176, 4.173, 12.303], [6.756, 4.179, 13.231], [1.6, 4.172, 13.235], [4.158, -0.006, 13.19], [6.818, -0.005, 13.621], [1.496, 0.002, 13.576], [4.166, 6.051, 14.664], [4.174, 2.294, 14.65], [8.406, 6.07, 15.714], [8.371, 2.288, 15.697], [2.254, 0.05, 17.181], [2.304, 4.121, 17.554], [6.32, 0.021, 17.345], [6.103, 4.166, 17.547], [8.336, 2.161, 20.233], [8.364, 6.263, 19.783], [4.292, 1.911, 19.438], [4.206, 6.448, 19.412]]}}, {"contact_face": "(110)", "contact_strains_percent": [-1.1, -6.8], "area_angstrom2": 69.7, "formula": "In30Na30P35", "electron_barrier_eV": 0.01, "hole_barrier_eV": 1.33, "interface_energy_J_per_m2": -0.55, "rough_electron_barriers_at_the_semiconductors_upper_and_lower_faces_from_the_field_in_its_middle_eV": [-0.11, 0.13], "k_mesh": [4, 2, 1], "largest_force_eV_per_angstrom": 0.065, "relaxation_settled": true, "thickest_mixed_layer_angstrom": 3.3, "contact_atoms": 30, "contact_atoms_over_3.6_angstrom_from_the_semiconductors": 6, "structure_from_the_learned_potential": {"lattice_angstrom": [[4.174, 4.174, 0.0], [-8.349, 8.349, 0.0], [5.816, -2.087, 36.109]], "species": ["P", "P", "P", "Na", "Na", "P", "Na", "Na", "In", "In", "In", "Na", "Na", "P", "P", "P", "P", "In", "In", "In", "In", "P", "P", "P", "P", "In", "In", "In", "In", "P", "P", "P", "P", "In", "In", "In", "In", "P", "P", "P", "P", "In", "In", "In", "In", "P", "P", "P", "P", "In", "In", "In", "In", "P", "P", "P", "P", "In", "In", "In", "In", "P", "P", "P", "P", "In", "Na", "In", "Na", "In", "Na", "Na", "Na", "P", "Na", "P", "P", "Na", "Na", "Na", "Na", "Na", "Na", "Na", "Na", "Na", "Na", "Na", "Na", "Na", "Na", "Na", "Na", "Na", "Na"], "cartesian_positions_angstrom": [[0.606, 4.961, -13.081], [0.494, 2.699, -12.894], [-3.241, 10.679, -12.598], [-1.688, 8.137, -12.302], [-5.677, 9.028, -12.144], [-3.629, 6.121, -11.891], [-1.821, 4.015, -11.94], [2.999, 4.126, -11.988], [-5.76, 6.372, -10.53], [0.785, 5.943, -10.361], [-2.016, 6.254, -9.896], [0.289, 2.152, -9.99], [-4.453, 10.442, -9.727], [-6.263, 8.386, -9.013], [2.093, 4.145, -9.017], [-2.1, 3.92, -8.905], [-2.126, 8.533, -8.833], [4.164, 4.218, -7.398], [0.037, 4.157, -7.392], [-0.002, 8.34, -7.381], [-4.274, 8.333, -7.358], [0.018, 2.085, -5.899], [-0.01, 6.241, -5.919], [-4.162, 6.255, -5.908], [-4.191, 10.461, -5.927], [-2.087, 10.436, -4.428], [-6.262, 10.436, -4.428], [2.087, 6.262, -4.428], [-2.087, 6.262, -4.428], [-6.262, 8.349, -2.952], [2.087, 4.174, -2.952], [-2.087, 4.174, -2.952], [-2.087, 8.349, -2.952], [0.0, 8.349, -1.476], [-4.174, 8.349, -1.476], [4.174, 4.174, -1.476], [0.0, 4.174, -1.476], [-4.174, 6.262, 0.0], [-4.174, 10.436, 0.0], [0.0, 2.087, 0.0], [0.0, 6.262, 0.0], [2.087, 6.262, 1.476], [-2.087, 6.262, 1.476], [-2.087, 10.436, 1.476], [2.087, 2.087, 1.476], [-2.087, 4.174, 2.952], [-2.087, 8.349, 2.952], [-6.262, 8.349, 2.952], [2.087, 4.174, 2.952], [4.174, 4.174, 4.428], [0.0, 4.174, 4.428], [0.0, 8.349, 4.428], [-4.174, 8.349, 4.428], [-0.042, 2.086, 5.911], [0.02, 6.263, 5.928], [-4.13, 6.253, 5.938], [-4.189, 10.442, 5.886], [-2.09, 10.461, 7.326], [2.06, 2.125, 7.337], [2.08, 6.23, 7.446], [-2.035, 6.177, 7.429], [-6.38, 8.413, 8.855], [2.148, 4.133, 9.007], [-2.166, 4.146, 9.032], [-2.077, 8.407, 8.979], [-4.274, 7.443, 9.862], [-4.104, 10.745, 9.806], [-0.002, 3.365, 10.11], [-0.011, 6.726, 10.142], [-5.581, 5.348, 11.416], [-6.468, 9.073, 11.668], [2.632, 4.303, 11.855], [-2.193, 4.802, 11.935], [-0.031, 2.683, 12.538], [-3.475, 7.69, 12.898], [-3.562, 10.501, 12.621], [-0.612, 7.532, 12.839], [0.845, 3.619, 15.113], [-2.416, 2.707, 14.19], [-1.491, 6.318, 15.253], [-5.539, 5.556, 14.613], [-4.724, 9.724, 15.215], [-7.928, 8.639, 14.38], [-0.268, 5.136, 18.426], [-3.666, 4.357, 17.683], [-3.171, 7.865, 18.037], [-6.652, 7.297, 17.743], [-6.073, 10.717, 18.632], [-1.06, 1.53, 17.666], [-1.812, 6.567, 21.51], [-5.199, 5.586, 20.699], [-4.388, 8.763, 21.46], [-7.989, 8.193, 21.128], [0.845, 4.186, 21.831], [-2.217, 3.15, 20.984]]}, "structure_relaxed_in_r2scan": {"lattice_angstrom": [[4.174, 4.174, 0.0], [-8.349, 8.349, 0.0], [5.783, -2.082, 36.097]], "species": ["P", "P", "P", "Na", "Na", "P", "Na", "Na", "In", "In", "In", "Na", "Na", "P", "P", "P", "P", "In", "In", "In", "In", "P", "P", "P", "P", "In", "In", "In", "In", "P", "P", "P", "P", "In", "In", "In", "In", "P", "P", "P", "P", "In", "In", "In", "In", "P", "P", "P", "P", "In", "In", "In", "In", "P", "P", "P", "P", "In", "In", "In", "In", "P", "P", "P", "P", "In", "Na", "In", "Na", "In", "Na", "Na", "Na", "P", "Na", "P", "P", "Na", "Na", "Na", "Na", "Na", "Na", "Na", "Na", "Na", "Na", "Na", "Na", "Na", "Na", "Na", "Na", "Na", "Na"], "cartesian_positions_angstrom": [[0.63, 4.969, -13.071], [0.449, 2.705, -12.878], [-3.228, 10.682, -12.579], [-1.7, 8.129, -12.322], [-5.672, 9.042, -12.184], [-3.633, 6.12, -11.861], [-1.835, 4.017, -11.963], [3.007, 4.131, -12.015], [-5.761, 6.369, -10.517], [0.806, 5.96, -10.401], [-1.984, 6.249, -9.892], [0.275, 2.162, -9.999], [-4.456, 10.434, -9.73], [-6.263, 8.395, -9.001], [2.091, 4.143, -9.004], [-2.098, 3.918, -8.89], [-2.137, 8.532, -8.812], [4.158, 4.22, -7.405], [0.044, 4.159, -7.4], [0.001, 8.33, -7.393], [-4.277, 8.33, -7.353], [0.014, 2.088, -5.89], [-0.012, 6.24, -5.902], [-4.164, 6.246, -5.897], [-4.192, 10.462, -5.915], [-2.087, 10.436, -4.428], [-6.262, 10.436, -4.428], [2.087, 6.262, -4.428], [-2.087, 6.262, -4.428], [-6.262, 8.349, -2.952], [2.087, 4.174, -2.952], [-2.087, 4.174, -2.952], [-2.087, 8.349, -2.952], [0.0, 8.349, -1.476], [-4.174, 8.349, -1.476], [4.174, 4.174, -1.476], [0.0, 4.174, -1.476], [-4.174, 6.262, 0.0], [-4.174, 10.436, 0.0], [0.0, 2.087, 0.0], [0.0, 6.262, 0.0], [2.087, 6.262, 1.476], [-2.087, 6.262, 1.476], [-2.087, 10.436, 1.476], [2.087, 2.087, 1.476], [-2.087, 4.174, 2.952], [-2.087, 8.349, 2.952], [-6.262, 8.349, 2.952], [2.087, 4.174, 2.952], [4.174, 4.174, 4.428], [0.0, 4.174, 4.428], [0.0, 8.349, 4.428], [-4.174, 8.349, 4.428], [-0.038, 2.086, 5.904], [0.017, 6.266, 5.916], [-4.133, 6.257, 5.917], [-4.186, 10.445, 5.884], [-2.085, 10.475, 7.332], [2.056, 2.116, 7.348], [2.078, 6.238, 7.446], [-2.039, 6.196, 7.424], [-6.359, 8.408, 8.864], [2.142, 4.145, 8.983], [-2.163, 4.163, 9.013], [-2.066, 8.415, 8.946], [-4.231, 7.447, 9.901], [-4.125, 10.752, 9.782], [-0.007, 3.329, 10.088], [-0.004, 6.735, 10.138], [-5.606, 5.329, 11.406], [-6.477, 9.042, 11.693], [2.614, 4.301, 11.867], [-2.197, 4.788, 11.934], [-0.03, 2.684, 12.518], [-3.468, 7.68, 13.004], [-3.595, 10.47, 12.57], [-0.6, 7.526, 12.806], [0.837, 3.586, 15.162], [-2.421, 2.727, 14.246], [-1.468, 6.342, 15.3], [-5.546, 5.526, 14.666], [-4.717, 9.703, 15.27], [-7.935, 8.602, 14.441], [-0.272, 5.141, 18.416], [-3.665, 4.353, 17.668], [-3.146, 7.875, 18.054], [-6.646, 7.276, 17.703], [-6.063, 10.701, 18.585], [-1.07, 1.545, 17.677], [-1.819, 6.562, 21.461], [-5.239, 5.563, 20.686], [-4.392, 8.735, 21.414], [-7.946, 8.159, 21.048], [0.856, 4.194, 21.798], [-2.219, 3.203, 20.944]]}}], "notes_on_the_results": {"notes": ["in cells 1, 2, 3 and 4 the two interfaces together are rich in the semiconductor's anions, as the search could choose among a face's endings and add atoms; a real contact with fewer to draw on could have another barrier", "the chemical potentials given are in the middle of the range that the two crystals allow; the search could add or remove atoms at those, as if from a reservoir, and the interface energy includes what that gained; had the two crystals been their only source, with pure elements left over, the same cells would give about −0.4 J/m², or less if those elements reacted in turn", "at electron barriers under 0.09 eV the Fermi level is inside r²SCAN's own conduction band, whose electrons may hold the barrier up", "in all of its cells the two crystals have mixed, so the interface isn't abrupt: the barrier there is that of the mixed layer found, and not of the contact's own crystal and face, and the interface energy includes the heat of that reaction, as far as this thin cell and short search let it go", "in cells 1 and 2 the thin contact has sheared, changed its structure or lost its order, as most atoms in its middle have left its crystal's sites, and the interface energy includes what that gained"]}, "run_times": ["structure search with the learned potential PET-MAD, 4 runs (95 to 120 atoms): 313 to 970 s each on 16 vCPUs (AMD EPYC, Intel Xeon).", "r²SCAN relaxation in our DFT code, 4 runs (95 to 120 atoms): 77 to 135 s each on 16 vCPUs (AMD EPYC).", "r²SCAN single point in our DFT code (120 atoms): 296 s on 16 vCPUs (AMD EPYC).", "r²SCAN single point in our DFT code, 3 runs (95 to 117 atoms): 40 to 190 s each on 16 vCPUs (AMD EPYC)."]}